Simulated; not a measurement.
{"formula": "CoNi6Zn3", "space_group": "P2_1/m", "property": "relaxed structure and formation energy", "method": {"name": "r²SCAN", "program": "dft", "known_error": "On magnetic metals in our tests, it missed measured formation enthalpies by 0.08 eV per atom and volumes by 2% on average. Its competing phases and elements may have used any of our builds. Put on one zero, their energies agreed within 0.13 meV per atom in nine of ten, but about one magnetic run in fifty ended in another state."}, "notes": ["A learned potential took the relaxation's first steps, and DFT finished it. No distortion of lower symmetry was looked for, except any that an order of spins or orbitals brings, so the crystal may be unstable against one.", "The hull is built from a list of measured and predicted phases of these elements, in the same method. Most of those were relaxed by a learned potential and then loosely by DFT, which in a few left the potential's cell as it was.", "In our tests the cohesive energies of 22 transition metals missed by 0.4 eV per atom on average, and a compound carries its elements' errors in proportion.", "The states at the Fermi level are averaged over about 0.1 eV.", "A label such as Ni1 counts that element's sites, in the structure's order.", "The formation energy is relative to ferromagnetic fcc Co (lower in r²SCAN than its usual form), ferromagnetic fcc Ni and hcp Zn.", "Our list of phases has no other structure of this formula, so none was compared.", "r²SCAN puts the magnetic metals Cr, Fe and Co too low in energy beside many of their compounds, so one that has been made can seem unstable, most of all where that element is among its competing phases. In our tests, the formation energies of CoSb, Co₂P, Zr₂Co, HfCo₂, FeGe, FeSi and Cr₃Si lay about 0.1 to 0.2 eV per atom above measured ones, but those of Pt's alloys with Cr or Fe (CrPt₃, FePt, FePt₃ and Fe₃Pt) lay about as far below.", "r²SCAN can give a metal moments that are too large, or that the real one lacks, and can choose the wrong order."], "structure": {"cell": {"a": 6.683, "b": 4.086, "c": 8.791, "beta": 111.2}, "sites": [["Co", "2e", 0.1019, 0.25, 0.0667], ["Ni", "2e", 0.1087, 0.25, 0.5716], ["Ni", "2e", 0.3068, 0.25, 0.3654], ["Ni", "2e", 0.502, 0.25, 0.1733], ["Ni", "2e", 0.5077, 0.25, 0.6712], ["Ni", "2e", 0.7089, 0.25, 0.9672], ["Ni", "2e", 0.9016, 0.25, 0.774], ["Zn", "2e", 0.3142, 0.25, 0.8742], ["Zn", "2e", 0.7041, 0.25, 0.4747], ["Zn", "2e", 0.9138, 0.25, 0.2727]], "relaxed_in": "r²SCAN", "before_relaxation": {"source": "a calculated one from the Alexandria database", "space_group": "P2_1/m", "cell": {"a": 6.766, "b": 4.122, "c": 8.927, "beta": 111.09}, "sites": [["Co", "2e", 0.1012, 0.25, 0.0667], ["Ni", "2e", 0.1075, 0.25, 0.5719], ["Ni", "2e", 0.3047, 0.25, 0.3646], ["Ni", "2e", 0.5003, 0.25, 0.1728], ["Ni", "2e", 0.5071, 0.25, 0.6711], ["Ni", "2e", 0.7104, 0.25, 0.9666], ["Ni", "2e", 0.9019, 0.25, 0.7758], ["Zn", "2e", 0.3148, 0.25, 0.8747], ["Zn", "2e", 0.7025, 0.25, 0.4748], ["Zn", "2e", 0.9133, 0.25, 0.2722]]}}, "values": {"formation_energy_eV_per_atom": -0.097, "energy_above_hull_meV_per_atom": 60, "cohesive_energy_eV_per_atom": 3.8, "band_gap_eV": 0.0, "states_at_fermi_level_per_eV_per_atom": 0.69, "unenhanced_sommerfeld_coefficient_mJ_per_K2_per_mol_of_atoms": 1.63, "density_g_per_cm3": 9.01, "volume_Å3_per_atom": 11.19, "magnetic_order": "ferromagnetic", "kind_of_order_is_decided_in_this_method": true, "net_moment_μB_per_formula_unit": 4.05, "dimensions_of_bonding": 3, "is_polar": false, "nearest_neighbours_Å": {"Co–Ni": 2.43, "Ni–Ni": 2.45, "Ni–Zn": 2.45}, "neighbours": {"Co": "8 Ni at 2.43 to 2.49 Å, 2 Co at 2.50 Å and 2 Zn at 2.55 and 2.57 Å [anticuboctahedron]", "Ni1": "7 Zn at 2.48 to 2.52 Å and 5 Ni at 2.49 to 2.62 Å [anticuboctahedron]", "Ni2": "4 Zn (1 at 2.45, 1 at 2.48 and 2 at 2.50 Å), 7 Ni at 2.47 to 2.60 Å and 1 Co at 2.48 Å [anticuboctahedron]", "Ni3": "5 Zn (1 at 2.47, 3 at 2.50 and 1 at 2.57 Å), 6 Ni at 2.47 to 2.65 Å and 1 Co at 2.49 Å [anticuboctahedron]", "Ni4": "8 Ni at 2.45 to 2.53 Å and 4 Zn (1 at 2.52 and 3 at 2.55 Å) [anticuboctahedron]", "Ni5 and Ni6": "3 Co at 2.43 to 2.48 Å, 5 Ni at 2.45 to 2.65 Å and 4 Zn at 2.46 to 2.57 Å [anticuboctahedron]", "Zn1": "9 Ni at 2.46 to 2.57 Å, 1 Co at 2.57 Å and 2 Zn at 2.60 Å [anticuboctahedron]", "Zn2": "11 Ni at 2.48 to 2.55 Å and 1 Zn at 2.63 Å [anticuboctahedron]", "Zn3": "8 Ni at 2.45 to 2.57 Å, 1 Co at 2.55 Å and 3 Zn (2 at 2.60 and 1 at 2.63 Å) [anticuboctahedron]"}, "lowest_mixture_of_other_formulas": [{"formula": "NiZn", "space_group": "P4/mmm", "share_of_atoms": 0.6, "formation_energy_eV_per_atom": -0.254, "structure_is_from": "the Materials Project"}, {"formula": "CoNi8", "space_group": "I4/mmm", "share_of_atoms": 0.257, "formation_energy_eV_per_atom": -0.007, "structure_is_from": "Alexandria"}, {"formula": "CoNi", "space_group": "Pmma", "share_of_atoms": 0.143, "formation_energy_eV_per_atom": -0.024, "structure_is_from": "our own calculations"}], "energy_above_that_mixture_meV_per_atom": 60}, "run_times": {"relaxation_and_ground_state": ["The learned potential PET-OMat, first guess at the structure, which DFT may not use (20 atoms): 10 s on 4 vCPUs (Intel Xeon).", "r²SCAN single point (20 atoms, 50 k-points, spin-polarised): 49 s on 4 vCPUs (AMD EPYC).", "r²SCAN single point, 21 runs: from 12 s (20 atoms, 200 k-points, light settings) to 3.1 min (80 atoms, 96 k-points, spin-polarised) on 16 vCPUs, summing to 24 min.", "r²SCAN relaxation, 5 runs (spin-polarised): from 40 s (20 atoms, 180 k-points, 5 steps) to 5.2 min (80 atoms, 96 k-points, 4 steps) on 16 vCPUs, summing to 10 min.", "r²SCAN single point with band energies, 2 runs (20 atoms, 384 k-points, spin-polarised): 80 s (bands at 145 k-points) and 1.9 min (bands at 146 k-points) on 16 vCPUs (Intel Xeon).", "Together these used 10 vCPU-hours."]}}